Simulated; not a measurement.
{"formula": "YZrSb", "space_group": "I4/mmm", "property": "phonon-limited electrical resistivity", "method": {"name": "An attempt at harmonic phonons and their coupling to each spin's electrons by linear response in PBEsol, without spin–orbit coupling", "program": "dft", "known_error": "It leaves out magnons and disorder of the spins, and in our tests it gave 0.24 to 0.79 times the measured resistivities of seven magnets that are ordered at 300 K, and Fe's current a polarisation of 21%, against 77% measured in a film (arXiv:2412.20531)."}, "notes": ["It's in PBEsol since the DFT code's linear response in r²SCAN doesn't take magnets.", "The remaining notes are on the crystal's structure and ground state.", "A real form can lie above another if it is made at high pressure or temperature. DFT can also misrank two forms, as r²SCAN puts rutile above anatase, and hcp Co above bcc."], "caution": "The crystal's structure or ground state is in some doubt; see the notes after the results.", "values": {"resistivity_300K_microohm_cm": null}, "structure": {"cell": {"a": 4.261, "c": 16.618}, "sites": [["Y", "4e", 0, 0, 0.177], ["Zr", "4c", 0, 0.5, 0], ["Sb", "4e", 0, 0, 0.3676]], "relaxed_in": "r²SCAN+rVV10", "starting_structure": "a calculated one from the Materials Project"}, "ground_state": {"method": "r²SCAN+rVV10", "program": "dft", "energy_above_hull_meV_per_atom": 14, "magnetic_order": "ferromagnetic", "kind_of_order_is_decided_in_this_method": false}, "notes_on_the_results": {"notes": ["No value is given. PBEsol loses its moments, so the response would be of another state than the ground state's. Either state may be the real one.", "The remaining notes are on the crystal's structure and ground state.", "The crystal lies 14 meV per atom above another structure of this formula, one from OQMD in space group P4/nmm.", "The magnetic order is undecided, since the lowest states are too close to rank with confidence. DFT often gives a metal weak moments that the real one lacks, so this one's may not be real."]}, "run_times": {"this_property": ["PBEsol single point, 3 runs (6 atoms): from 6 s (64 k-points, spin-polarised) to 14 s (576 k-points, spin-polarised) on 4 vCPUs (AMD EPYC), summing to 31 s.", "PBEsol relaxation (6 atoms, 243 k-points, 6 steps): 11 s on 4 vCPUs (AMD EPYC).", "Together these used 2.8 vCPU-minutes."]}}